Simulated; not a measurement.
{"formula": "Bi2Se3", "space_group": "C2/m", "property": "relaxed structure and formation energy", "method": {"name": "r²SCAN+rVV10", "program": "dft", "known_error": "On layered crystals in our tests, it missed measured formation enthalpies by 0.08 eV per atom and volumes by 1.9% on average. Its competing phases and elements may have used any of our builds. Put on one zero, their energies agreed within 0.13 meV per atom in nine of ten, but about one magnetic run in fifty ended in another state."}, "notes": ["A learned potential took the relaxation's first steps, and DFT finished it. No distortion of lower symmetry was looked for, except any that an order of spins or orbitals brings, so the crystal may be unstable against one.", "The values with spin–orbit coupling rest on a further run, with no atom moved. All the others leave it out. In our tests on four compounds of Pb, formation energies lay 0.12 eV per atom below measured enthalpies on average without the coupling, and 0.03 below with it.", "The hull is built from a list of measured and predicted phases of these elements, in the same method. Most of those were relaxed by a learned potential and then loosely by DFT, which in a few left the potential's cell as it was.", "Without spin–orbit coupling, which lowers free atoms of Tl, Pb, Bi and Po, the cohesive energy is too high.", "A label such as Bi1 counts that element's sites, in the structure's order.", "A crystal with this formula and space group has been made, but this one began from another, predicted structure, and needn't have the same arrangement of atoms.", "The formation energy is relative to rhombohedral Bi and trigonal Se.", "Its two gaps alone don't show whether spin–orbit coupling has inverted the bands.", "Without spin–orbit coupling, the gap in r²SCAN+rVV10 of a compound of Pb, Bi or Po can be far wider than the real one, as it is in PbTe and Bi₂Te₃.", "With spin–orbit coupling a gap in r²SCAN+rVV10 is usually too narrow, unless the bands are inverted, so it needn't be nearer the real one than the gap without."], "values": {"formation_energy_eV_per_atom": -0.406, "energy_above_hull_meV_per_atom": 33, "cohesive_energy_eV_per_atom": 3.05, "band_gap_eV": 1.11, "gap_is_direct": false, "least_direct_gap_eV": 1.13, "density_g_per_cm3": 7.31, "volume_Å3_per_atom": 29.77, "magnetic_order": "none", "formation_energy_with_spin_orbit_eV_per_atom": -0.306, "band_gap_with_spin_orbit_eV": 0.61, "least_direct_gap_with_spin_orbit_eV": 0.62, "dimensions_of_bonding": 2, "is_polar": false, "nearest_neighbours_Å": {"Bi–Se": 2.71}, "neighbours": {"Bi1": "5 Se (1 at 2.71, 2 at 2.84 and 2 at 3.11 Å) [BiSe₅ square pyramid]", "Bi2": "6 Se at 2.82 to 3.09 Å [BiSe₆ octahedron, angles 82 to 99°]", "Se1": "3 Bi (2 at 2.82 and 1 at 2.93 Å)", "Se2": "5 Bi (1 at 2.71, 2 at 3.09 and 2 at 3.11 Å)", "Se3": "3 Bi (2 at 2.84 and 1 at 2.99 Å)"}, "shortest_distances_of_other_pairs_Å": {"Bi–Bi": 3.59}, "lowest_mixture_of_other_formulas": [{"formula": "BiSe2", "space_group": "C2/m", "share_of_atoms": 0.514, "formation_energy_eV_per_atom": -0.35, "structure_is_from": "the Materials Project"}, {"formula": "Bi8Se9", "space_group": "R-3m", "share_of_atoms": 0.486, "formation_energy_eV_per_atom": -0.383, "structure_is_from": "the Materials Project"}], "energy_above_that_mixture_meV_per_atom": -40}, "measured": ["Measured on Bi2Se3 (tetradymite, R-3m): band gap 0.27 eV (298 K).", "Measured on Bi2Se3 (tetradymite type, R-3m): band gap 0.28 eV.", "Measured on Bi2Se3 (quintuple-layer structure, R-3m): band gap 0.3 eV (ARPES).", "Measured on Bi2Se3 (R-3m): cohesive energy 2.62 eV per atom (heats of formation).", "Measured on Bi2Se3 (hexagonal, R-3m): density 7.5 g/cm³ (298 K).", "Measured on Bi2Se3 (R-3m): density 7.51 g/cm³ (298 K).", "Measured on Bi2Se3 (paraguanajuatite, R-3m): density 7.68 g/cm³ (single crystal).", "Measured on Bi2Se3 (R-3m): formation enthalpy -145.5 kJ/mol (298.15 K, selected average of experimental determinations).", "Measured on Bi2Se3 (R-3m): formation enthalpy -33.9 kcal/mol, or -0.294 eV/atom (298 K, free-energy function of solid estimated, Knudsen effusion).", "Measured on Bi2Se3 (R-3m): formation enthalpy -33.5 kcal/mol (298 K, high-temperature calorimetry).", "Measured on Bi2Se3 (R-3m): volume 28.38 Å³/atom (diffraction)."], "structure": {"cell": {"a": 14.631, "b": 4.113, "c": 9.936, "beta": 95.4}, "sites": [["Bi", "4i", 0.1193, 0, 0.472], ["Bi", "4i", 0.3125, 0, 0.8677], ["Se", "4i", 0.1261, 0, 0.9515], ["Se", "4i", 0.273, 0, 0.3394], ["Se", "4i", 0.4671, 0, 0.6913]], "relaxed_in": "r²SCAN+rVV10", "before_relaxation": {"source": "a calculated one from the Open Quantum Materials Database", "space_group": "C2/m", "cell": {"a": 14.646, "b": 4.138, "c": 10.177, "beta": 95.63}, "sites": [["Bi", "4i", 0.1196, 0, 0.4621], ["Bi", "4i", 0.3064, 0, 0.864], ["Se", "4i", 0.1255, 0, 0.9608], ["Se", "4i", 0.2785, 0, 0.3406], ["Se", "4i", 0.4666, 0, 0.6981]]}}, "notes_on_the_results": {"notes": ["Through its 5 Se, Bi1 shares edges with 7 Bi, and corners with 2 Bi (Bi–Se–Bi 173°). Through its 6 Se, Bi2 shares edges with 7 Bi, and corners with 2 Bi (Bi–Se–Bi 173°).", "The strongest bonds, judged by their lengths, form layers, and the shortest contact between those is Bi–Bi at 3.59 Å.", "The crystal lies 33 meV per atom above another structure of this formula, a measured one (COD 9011965) in space group R-3m. That structure has a formation energy of −0.439 eV per atom and 29.1 Å³ per atom, and is listed with 5 atoms in its primitive cell. On its own mesh of k-points, that structure's gap is 0.6 eV in r²SCAN+rVV10 (a full calculation, which looks between those k-points, may find it up to 1 eV narrower, or closed).", "No moments survive from a start with parallel spins.", "The band gap is indirect, from a point near k = (0.4, 0, −0.38) to a point near k = (0.44, 0, −0.43). At their nearest, the two edges' k-points lie 0.04 Å⁻¹ apart. The least direct gap lies at a point near k = (0.43, 0, −0.41). Here k is in the reciprocal axes of the conventional cell."]}, "run_times": {"relaxation_and_ground_state": ["The learned potential PET-MAD, first guess at the structure, which DFT may not use (10 atoms): 14 s on 4 vCPUs (AMD EPYC).", "r²SCAN+rVV10 single point, 2 runs (10 atoms): 9 s (24 k-points) and 12 s (36 k-points, spin-polarised) on 4 vCPUs (AMD EPYC).", "r²SCAN+rVV10 relaxation, 2 runs (10 atoms): 13 s (120 k-points, 4 steps) and 16 s (36 k-points, 11 steps) on 16 vCPUs (AMD EPYC).", "r²SCAN+rVV10 single point with band energies, 3 runs (10 atoms, 36 k-points): from 6 s (bands at 44 k-points) to 11 s (bands at 86 k-points) on 16 vCPUs (AMD EPYC), summing to 27 s.", "r²SCAN+rVV10 single point with band energies (10 atoms, 36 k-points, bands at 11 k-points): 12 s on 4 vCPUs (AMD EPYC).", "r²SCAN+rVV10+SOC single point with band energies, 2 runs (10 atoms, 24 k-points): 11 s (bands at 12 k-points) and 12 s (with a search for the band edges over many further k-points) on 16 vCPUs (AMD EPYC).", "Together these used 24 vCPU-minutes."]}}